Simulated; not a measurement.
{"formula": "BaMgGa4", "space_group": "P6/mmm", "property": "plasma frequency and Fermi velocity", "method": {"name": "r²SCAN", "program": "The DFT code and BoltzTraP2 26.3.1", "known_error": "In our tests on 28 metals, its plasma frequencies missed the measured ones by 13% in the median and were mostly too high, most of all in the magnets Fe and FeSn, at 1.7 and 2.6 times the measured."}, "notes": ["BoltzTraP2 interpolated the bands from 765 irreducible k-points. The sums over the Fermi surface are at 300 K, without spin–orbit coupling. The plasma frequency is Drude's, unscreened. All electrons are taken to have one mean free path λ, which isn't calculated. Correlations that make electrons heavier are left out.", "The remaining notes are on the crystal's structure and ground state.", "The crystal lies 56 meV per atom above another structure of this formula, one from Alexandria in space group Pbam."], "structure": {"cell": {"a": 4.554, "c": 7.644}, "sites": [["Ba", "1a", 0, 0, 0], ["Mg", "1b", 0, 0, 0.5], ["Ga", "4h", "1/3", "2/3", 0.3144]], "relaxed_in": "r²SCAN", "starting_structure": "a calculated one from the Alexandria database"}, "values": {"plasma_frequency_eV": 5.9, "rms_fermi_velocity_1e5_m_per_s": 7.9, "resistivity_times_mean_free_path_1e-16_ohm_m2": 12.2, "lowest_plasma_frequency_eV": 3.49, "highest_plasma_frequency_eV": 6.8, "resistivity_times_mean_free_path_along_best_axis_1e-16_ohm_m2": 9.6, "resistivity_times_mean_free_path_along_worst_axis_1e-16_ohm_m2": 27.1}, "ground_state": {"method": "r²SCAN", "program": "dft", "energy_above_hull_meV_per_atom": 56, "magnetic_order": "none"}, "notes_on_the_results": {"notes": ["The plasma frequency is 6.80 eV in the ab plane and 3.49 along c, with a root mean square of 5.90. On their own k-mesh, these sums have 0.49 states per eV and atom at the Fermi level.", "The resistivity times λ is 9.60 × 10⁻¹⁶ Ω m² in the ab plane and 27.1 along c, with a harmonic mean of 12.2."]}, "run_times": {"this_property": ["r²SCAN single point with band energies, 2 runs (6 atoms, 405 k-points): 12 s (bands at 56 k-points) and 14 s (bands at 135 k-points) on 4 vCPUs (Intel Xeon).", "r²SCAN single point with band energies, 5 runs (6 atoms, 405 k-points): from 5 s to 8 s (both of those: bands at 320 k-points) on 16 vCPUs, summing to 34 s.", "BoltzTraP2, band interpolation and Boltzmann transport, 4 runs (6 atoms): from 11 s (4 bands, 56 irreducible k-points) to 13 s (5 bands, 765 irreducible k-points) on 4 vCPUs (Intel Xeon), summing to 50 s.", "Together these used 14 vCPU-minutes."]}}